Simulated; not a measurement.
{"formula": "YZrO3", "space_group": "C2", "property": "infrared spectrum", "method": {"name": "r²SCAN, from the harmonic vibrations at Γ and the Born charges", "program": "dft", "known_error": "In our tests of r²SCAN on 200 measured infrared and Raman lines of 41 crystals, half of the frequencies were within 1.6% and nine in ten within 7%, soft ones worst, but no intensity was compared with a measurement."}, "notes": ["By symmetry, the optical modes are 57A + 60B, seen in both Raman and infrared spectra.", "Only a few kinds of bond are examined in naming a mode's motion, so it may also stretch others.", "The lines are at their harmonic, transverse frequencies. Stability away from Γ wasn't calculated. Intensities are areas, averaged over directions and for a mole of the formula as it's written. A relative one has the largest as 100. Brackets give the direction of the field that is absorbed. Only the main shares of the kinetic energy are given."], "caution": "The crystal's structure or ground state is in some doubt; see the notes after the results.", "structure": {"cell": {"a": 14.656, "b": 10.292, "c": 10.336, "beta": 134.8}, "sites": [["Y", "2a", 0, 0, 0], ["Y", "2a", 0, 0.4982, 0], ["Y", "4c", 0.0213, 0.2134, 0.7583], ["Y", "4c", 0.0207, 0.7142, 0.2826], ["Y", "4c", 0.2316, 0.9823, 0.461], ["Zr", "2b", 0, 0.4646, 0.5], ["Zr", "2b", 0, 0.968, 0.5], ["Zr", "4c", 0.2286, 0.4822, 0.9979], ["Zr", "4c", 0.2363, 0.7163, 0.7608], ["Zr", "4c", 0.2386, 0.215, 0.7173], ["O", "4c", 0.1135, 0.8464, 0.2172], ["O", "4c", 0.1161, 0.3515, 0.0067], ["O", "4c", 0.1187, 0.338, 0.4819], ["O", "4c", 0.1232, 0.1407, 0.2397], ["O", "4c", 0.1254, 0.5916, 0.5353], ["O", "4c", 0.1281, 0.6257, 0.9997], ["O", "4c", 0.1304, 0.086, 0.7255], ["O", "4c", 0.1304, 0.8399, 0.786], ["O", "4c", 0.1444, 0.5833, 0.2758], ["O", "4c", 0.1478, 0.8501, 0.5417], ["O", "4c", 0.1502, 0.0765, 0.0107], ["O", "4c", 0.1603, 0.3518, 0.7804]], "relaxed_in": "r²SCAN", "starting_structure": "a calculated one from the Alexandria database"}, "values": {"infrared_active_lines": 117, "strongest_line_cm-1": 318, "its_intensity_km_per_mol": 582, "total_intensity_km_per_mol": 5756, "highest_polar_longitudinal_frequency_cm-1": 631, "lines": [{"frequency_cm-1": 67, "symmetry": "B (⊥ b)", "relative_intensity": 7, "raman_active": true, "kinetic_energy": "Zr 88%"}, {"frequency_cm-1": 116, "symmetry": "B (⊥ b)", "relative_intensity": 4, "raman_active": true, "kinetic_energy": "Zr 68%, Y 20%"}, {"frequency_cm-1": 117, "symmetry": "A (∥ b)", "relative_intensity": 0, "raman_active": true, "kinetic_energy": "Zr 48%, Y 42%"}, {"frequency_cm-1": 118, "symmetry": "B (⊥ b)", "relative_intensity": 1, "raman_active": true, "kinetic_energy": "Zr 64%, Y 30%"}, {"frequency_cm-1": 122, "symmetry": "A (∥ b)", "relative_intensity": 0, "raman_active": true, "kinetic_energy": "Y 70%, Zr 19%"}, {"frequency_cm-1": 128, "symmetry": "B (⊥ b)", "relative_intensity": 0, "raman_active": true, "kinetic_energy": "Y 67%, Zr 25%"}, {"frequency_cm-1": 129, "symmetry": "A (∥ b)", "relative_intensity": 0, "raman_active": true, "kinetic_energy": "Zr 67%, Y 26%"}, {"frequency_cm-1": 131, "symmetry": "A (∥ b)", "relative_intensity": 0, "raman_active": true, "kinetic_energy": "Zr 50%, Y 37%"}, {"frequency_cm-1": 132, "symmetry": "A (∥ b)", "relative_intensity": 0, "raman_active": true, "kinetic_energy": "Y 45%, Zr 43%"}, {"frequency_cm-1": 133, "symmetry": "B (⊥ b)", "relative_intensity": 0, "raman_active": true, "kinetic_energy": "Y 56%, Zr 36%"}, {"frequency_cm-1": 136, "symmetry": "B (⊥ b)", "relative_intensity": 0, "raman_active": true, "kinetic_energy": "Zr 72%, Y 20%"}, {"frequency_cm-1": 139, "symmetry": "A (∥ b)", "relative_intensity": 0, "raman_active": true, "kinetic_energy": "Zr 59%, Y 29%"}, {"frequency_cm-1": 143, "symmetry": "B (⊥ b)", "relative_intensity": 0, "raman_active": true, "kinetic_energy": "Y 64%, Zr 25%"}, {"frequency_cm-1": 143, "symmetry": "A (∥ b)", "relative_intensity": 0, "raman_active": true, "kinetic_energy": "Zr 45%, Y 35%, O 20%"}, {"frequency_cm-1": 145, "symmetry": "B (⊥ b)", "relative_intensity": 0, "raman_active": true, "kinetic_energy": "Y 51%, Zr 37%"}, {"frequency_cm-1": 148, "symmetry": "A (∥ b)", "relative_intensity": 0, "raman_active": true, "kinetic_energy": "Zr 50%, Y 41%"}, {"frequency_cm-1": 149, "symmetry": "B (⊥ b)", "relative_intensity": 2, "raman_active": true, "kinetic_energy": "Y 49%, Zr 41%"}, {"frequency_cm-1": 155, "symmetry": "A (∥ b)", "relative_intensity": 4, "raman_active": true, "kinetic_energy": "Y 61%, Zr 23%, O 15%"}, {"frequency_cm-1": 159, "symmetry": "B (⊥ b)", "relative_intensity": 1, "raman_active": true, "kinetic_energy": "Y 50%, Zr 42%"}, {"frequency_cm-1": 164, "symmetry": "B (⊥ b)", "relative_intensity": 1, "raman_active": true, "kinetic_energy": "Y 52%, Zr 39%"}, {"frequency_cm-1": 168, "symmetry": "A (∥ b)", "relative_intensity": 0, "raman_active": true, "kinetic_energy": "Y 51%, Zr 36%"}, {"frequency_cm-1": 169, "symmetry": "A (∥ b)", "relative_intensity": 6, "raman_active": true, "kinetic_energy": "Y 52%, Zr 40%"}, {"frequency_cm-1": 174, "symmetry": "B (⊥ b)", "relative_intensity": 2, "raman_active": true, "kinetic_energy": "Y 51%, Zr 43%"}, {"frequency_cm-1": 177, "symmetry": "B (⊥ b)", "relative_intensity": 0, "raman_active": true, "kinetic_energy": "Zr 56%, Y 39%"}, {"frequency_cm-1": 177, "symmetry": "A (∥ b)", "relative_intensity": 0, "raman_active": true, "kinetic_energy": "Y 45%, Zr 44%"}, {"frequency_cm-1": 183, "symmetry": "B (⊥ b)", "relative_intensity": 0, "raman_active": true, "kinetic_energy": "Y 54%, Zr 39%"}, {"frequency_cm-1": 184, "symmetry": "A (∥ b)", "relative_intensity": 3, "raman_active": true, "kinetic_energy": "Y 58%, Zr 31%"}, {"frequency_cm-1": 191, "symmetry": "A (∥ b)", "relative_intensity": 0, "raman_active": true, "kinetic_energy": "O 45%, Zr 29%, Y 26%"}, {"frequency_cm-1": 191, "symmetry": "B (⊥ b)", "relative_intensity": 1, "raman_active": true, "kinetic_energy": "Zr 56%, Y 31%"}, {"frequency_cm-1": 194, "symmetry": "B (⊥ b)", "relative_intensity": 2, "raman_active": true, "kinetic_energy": "Zr 49%, Y 41%"}, {"frequency_cm-1": 207, "symmetry": "A (∥ b)", "relative_intensity": 0, "raman_active": true, "kinetic_energy": "Y 50%, Zr 33%, O 18%"}, {"frequency_cm-1": 216, "symmetry": "A (∥ b)", "relative_intensity": 0, "raman_active": true, "kinetic_energy": "Zr 44%, Y 30%, O 26%"}, {"frequency_cm-1": 219, "symmetry": "B (⊥ b)", "relative_intensity": 6, "raman_active": true, "kinetic_energy": "Zr 44%, O 31%, Y 26%"}, {"frequency_cm-1": 221, "symmetry": "A (∥ b)", "relative_intensity": 0, "raman_active": true, "kinetic_energy": "Y 36%, O 32%, Zr 32%"}, {"frequency_cm-1": 224, "symmetry": "B (⊥ b)", "relative_intensity": 3, "raman_active": true, "kinetic_energy": "Y 44%, Zr 32%, O 23%"}, {"frequency_cm-1": 228, "symmetry": "B (⊥ b)", "relative_intensity": 2, "raman_active": true, "kinetic_energy": "Y 74%"}, {"frequency_cm-1": 232, "symmetry": "A (∥ b)", "relative_intensity": 0, "raman_active": true, "kinetic_energy": "Zr 34%, Y 34%, O 32%"}, {"frequency_cm-1": 232, "symmetry": "B (⊥ b)", "relative_intensity": 11, "raman_active": true, "kinetic_energy": "Y 58%, O 22%, Zr 20%"}, {"frequency_cm-1": 233, "symmetry": "A (∥ b)", "relative_intensity": 0, "raman_active": true, "kinetic_energy": "Y 44%, Zr 32%, O 24%"}, {"frequency_cm-1": 235, "symmetry": "B (⊥ b)", "relative_intensity": 20, "raman_active": true, "kinetic_energy": "Y 47%, O 27%, Zr 26%"}, {"frequency_cm-1": 238, "symmetry": "A (∥ b)", "relative_intensity": 3, "raman_active": true, "kinetic_energy": "Y 43%, Zr 35%, O 22%"}, {"frequency_cm-1": 248, "symmetry": "B (⊥ b)", "relative_intensity": 0, "raman_active": true, "kinetic_energy": "Zr 46%, Y 38%, O 16%"}, {"frequency_cm-1": 250, "symmetry": "A (∥ b)", "relative_intensity": 0, "raman_active": true, "kinetic_energy": "Zr 48%, Y 33%, O 19%"}, {"frequency_cm-1": 254, "symmetry": "B (⊥ b)", "relative_intensity": 25, "raman_active": true, "kinetic_energy": "O 39%, Y 30%, Zr 30%"}, {"frequency_cm-1": 264, "symmetry": "A (∥ b)", "relative_intensity": 4, "raman_active": true, "kinetic_energy": "O 64%, Zr 20%, Y 16%"}, {"frequency_cm-1": 269, "symmetry": "B (⊥ b)", "relative_intensity": 16, "raman_active": true, "kinetic_energy": "O 73%, Y 21%", "motion": "stretches Zr–O"}, {"frequency_cm-1": 277, "symmetry": "B (⊥ b)", "relative_intensity": 12, "raman_active": true, "kinetic_energy": "O 83%", "motion": "stretches Zr–O and Y–O"}, {"frequency_cm-1": 279, "symmetry": "A (∥ b)", "relative_intensity": 5, "raman_active": true, "kinetic_energy": "O 46%, Zr 32%, Y 21%"}, {"frequency_cm-1": 280, "symmetry": "B (⊥ b)", "relative_intensity": 64, "raman_active": true, "kinetic_energy": "O 82%", "motion": "stretches Zr–O"}, {"frequency_cm-1": 290, "symmetry": "A (∥ b)", "relative_intensity": 0, "raman_active": true, "kinetic_energy": "O 39%, Zr 30%, Y 30%"}, {"frequency_cm-1": 301, "symmetry": "A (∥ b)", "relative_intensity": 34, "raman_active": true, "kinetic_energy": "O 86%", "motion": "stretches Zr–O and Y–O"}, {"frequency_cm-1": 303, "symmetry": "B (⊥ b)", "relative_intensity": 19, "raman_active": true, "kinetic_energy": "O 50%, Y 26%, Zr 24%"}, {"frequency_cm-1": 309, "symmetry": "B (⊥ b)", "relative_intensity": 2, "raman_active": true, "kinetic_energy": "O 64%, Y 22%", "motion": "stretches Y–O"}, {"frequency_cm-1": 310, "symmetry": "A (∥ b)", "relative_intensity": 1, "raman_active": true, "kinetic_energy": "O 88%", "motion": "stretches Zr–O and Y–O"}, {"frequency_cm-1": 311, "symmetry": "B (⊥ b)", "relative_intensity": 11, "raman_active": true, "kinetic_energy": "Y 43%, Zr 29%, O 29%"}, {"frequency_cm-1": 318, "symmetry": "B (⊥ b)", "relative_intensity": 10, "raman_active": true, "kinetic_energy": "O 85%", "motion": "stretches Y–O and Zr–O"}, {"frequency_cm-1": 318, "symmetry": "A (∥ b)", "relative_intensity": 100, "raman_active": true, "kinetic_energy": "O 82%", "motion": "stretches Zr–O and Y–O"}, {"frequency_cm-1": 322, "symmetry": "A (∥ b)", "relative_intensity": 8, "raman_active": true, "kinetic_energy": "O 86%", "motion": "stretches Y–O and Zr–O"}, {"frequency_cm-1": 325, "symmetry": "B (⊥ b)", "relative_intensity": 10, "raman_active": true, "kinetic_energy": "O 85%", "motion": "stretches Y–O and Zr–O"}, {"frequency_cm-1": 326, "symmetry": "A (∥ b)", "relative_intensity": 6, "raman_active": true, "kinetic_energy": "O 90%", "motion": "stretches Y–O and Zr–O"}, {"frequency_cm-1": 331, "symmetry": "B (⊥ b)", "relative_intensity": 1, "raman_active": true, "kinetic_energy": "O 87%", "motion": "stretches Y–O"}, {"frequency_cm-1": 333, "symmetry": "B (⊥ b)", "relative_intensity": 10, "raman_active": true, "kinetic_energy": "O 91%", "motion": "stretches Zr–O and Y–O"}, {"frequency_cm-1": 337, "symmetry": "A (∥ b)", "relative_intensity": 18, "raman_active": true, "kinetic_energy": "O 79%", "motion": "stretches Y–O and Zr–O"}, {"frequency_cm-1": 339, "symmetry": "A (∥ b)", "relative_intensity": 28, "raman_active": true, "kinetic_energy": "O 90%", "motion": "stretches Zr–O and Y–O"}, {"frequency_cm-1": 343, "symmetry": "A (∥ b)", "relative_intensity": 0, "raman_active": true, "kinetic_energy": "O 93%", "motion": "stretches Y–O"}, {"frequency_cm-1": 345, "symmetry": "B (⊥ b)", "relative_intensity": 1, "raman_active": true, "kinetic_energy": "O 85%", "motion": "stretches Y–O"}, {"frequency_cm-1": 349, "symmetry": "B (⊥ b)", "relative_intensity": 67, "raman_active": true, "kinetic_energy": "O 89%", "motion": "stretches Y–O and Zr–O"}, {"frequency_cm-1": 349, "symmetry": "A (∥ b)", "relative_intensity": 7, "raman_active": true, "kinetic_energy": "O 92%", "motion": "stretches Y–O"}, {"frequency_cm-1": 354, "symmetry": "A (∥ b)", "relative_intensity": 54, "raman_active": true, "kinetic_energy": "O 85%", "motion": "stretches Zr–O and Y–O"}, {"frequency_cm-1": 354, "symmetry": "B (⊥ b)", "relative_intensity": 46, "raman_active": true, "kinetic_energy": "O 81%", "motion": "stretches Y–O and Zr–O"}, {"frequency_cm-1": 364, "symmetry": "B (⊥ b)", "relative_intensity": 12, "raman_active": true, "kinetic_energy": "O 91%", "motion": "stretches Y–O and Zr–O"}, {"frequency_cm-1": 370, "symmetry": "A (∥ b)", "relative_intensity": 2, "raman_active": true, "kinetic_energy": "O 93%", "motion": "stretches Y–O and Zr–O"}, {"frequency_cm-1": 373, "symmetry": "B (⊥ b)", "relative_intensity": 23, "raman_active": true, "kinetic_energy": "O 88%", "motion": "stretches Zr–O"}, {"frequency_cm-1": 377, "symmetry": "B (⊥ b)", "relative_intensity": 75, "raman_active": true, "kinetic_energy": "O 87%", "motion": "stretches Zr–O"}, {"frequency_cm-1": 382, "symmetry": "A (∥ b)", "relative_intensity": 7, "raman_active": true, "kinetic_energy": "O 92%", "motion": "stretches Y–O"}, {"frequency_cm-1": 386, "symmetry": "A (∥ b)", "relative_intensity": 4, "raman_active": true, "kinetic_energy": "O 92%", "motion": "stretches Y–O"}, {"frequency_cm-1": 386, "symmetry": "B (⊥ b)", "relative_intensity": 13, "raman_active": true, "kinetic_energy": "O 93%", "motion": "stretches Y–O"}, {"frequency_cm-1": 392, "symmetry": "A (∥ b)", "relative_intensity": 0, "raman_active": true, "kinetic_energy": "O 91%", "motion": "stretches Y–O and Zr–O"}, {"frequency_cm-1": 398, "symmetry": "B (⊥ b)", "relative_intensity": 13, "raman_active": true, "kinetic_energy": "O 93%", "motion": "stretches Zr–O and Y–O"}, {"frequency_cm-1": 404, "symmetry": "B (⊥ b)", "relative_intensity": 60, "raman_active": true, "kinetic_energy": "O 90%", "motion": "stretches Y–O and Zr–O"}, {"frequency_cm-1": 406, "symmetry": "A (∥ b)", "relative_intensity": 6, "raman_active": true, "kinetic_energy": "O 96%", "motion": "stretches Zr–O and Y–O"}, {"frequency_cm-1": 413, "symmetry": "B (⊥ b)", "relative_intensity": 22, "raman_active": true, "kinetic_energy": "O 94%", "motion": "stretches Y–O"}, {"frequency_cm-1": 416, "symmetry": "A (∥ b)", "relative_intensity": 12, "raman_active": true, "kinetic_energy": "O 93%", "motion": "stretches Y–O and Zr–O"}, {"frequency_cm-1": 418, "symmetry": "B (⊥ b)", "relative_intensity": 0, "raman_active": true, "kinetic_energy": "O 94%", "motion": "stretches Y–O and Zr–O"}, {"frequency_cm-1": 422, "symmetry": "A (∥ b)", "relative_intensity": 0, "raman_active": true, "kinetic_energy": "O 91%", "motion": "stretches Zr–O and Y–O"}, {"frequency_cm-1": 427, "symmetry": "A (∥ b)", "relative_intensity": 4, "raman_active": true, "kinetic_energy": "O 91%", "motion": "stretches Zr–O and Y–O"}, {"frequency_cm-1": 435, "symmetry": "B (⊥ b)", "relative_intensity": 15, "raman_active": true, "kinetic_energy": "O 95%", "motion": "stretches Y–O and Zr–O"}, {"frequency_cm-1": 440, "symmetry": "B (⊥ b)", "relative_intensity": 3, "raman_active": true, "kinetic_energy": "O 97%", "motion": "stretches Y–O and Zr–O"}, {"frequency_cm-1": 445, "symmetry": "B (⊥ b)", "relative_intensity": 7, "raman_active": true, "kinetic_energy": "O 95%", "motion": "stretches Zr–O and Y–O"}, {"frequency_cm-1": 445, "symmetry": "A (∥ b)", "relative_intensity": 0, "raman_active": true, "kinetic_energy": "O 94%", "motion": "stretches Zr–O and Y–O"}, {"frequency_cm-1": 453, "symmetry": "B (⊥ b)", "relative_intensity": 3, "raman_active": true, "kinetic_energy": "O 96%", "motion": "stretches Y–O and Zr–O"}, {"frequency_cm-1": 453, "symmetry": "A (∥ b)", "relative_intensity": 3, "raman_active": true, "kinetic_energy": "O 95%", "motion": "stretches Zr–O and Y–O"}, {"frequency_cm-1": 462, "symmetry": "A (∥ b)", "relative_intensity": 3, "raman_active": true, "kinetic_energy": "O 93%", "motion": "stretches Y–O"}, {"frequency_cm-1": 472, "symmetry": "A (∥ b)", "relative_intensity": 4, "raman_active": true, "kinetic_energy": "O 97%", "motion": "stretches Y–O"}, {"frequency_cm-1": 474, "symmetry": "B (⊥ b)", "relative_intensity": 2, "raman_active": true, "kinetic_energy": "O 98%", "motion": "stretches Y–O"}, {"frequency_cm-1": 477, "symmetry": "B (⊥ b)", "relative_intensity": 0, "raman_active": true, "kinetic_energy": "O 96%", "motion": "stretches Y–O and Zr–O"}, {"frequency_cm-1": 489, "symmetry": "B (⊥ b)", "relative_intensity": 0, "raman_active": true, "kinetic_energy": "O 94%", "motion": "stretches Y–O and Zr–O"}, {"frequency_cm-1": 490, "symmetry": "A (∥ b)", "relative_intensity": 10, "raman_active": true, "kinetic_energy": "O 98%", "motion": "stretches Y–O and Zr–O"}, {"frequency_cm-1": 495, "symmetry": "A (∥ b)", "relative_intensity": 2, "raman_active": true, "kinetic_energy": "O 98%", "motion": "stretches Zr–O and Y–O"}, {"frequency_cm-1": 497, "symmetry": "B (⊥ b)", "relative_intensity": 0, "raman_active": true, "kinetic_energy": "O 97%", "motion": "stretches Zr–O"}, {"frequency_cm-1": 506, "symmetry": "A (∥ b)", "relative_intensity": 0, "raman_active": true, "kinetic_energy": "O 95%", "motion": "stretches Y–O and Zr–O"}, {"frequency_cm-1": 513, "symmetry": "B (⊥ b)", "relative_intensity": 6, "raman_active": true, "kinetic_energy": "O 95%", "motion": "stretches Y–O"}, {"frequency_cm-1": 526, "symmetry": "B (⊥ b)", "relative_intensity": 2, "raman_active": true, "kinetic_energy": "O 97%", "motion": "stretches Y–O"}, {"frequency_cm-1": 540, "symmetry": "B (⊥ b)", "relative_intensity": 2, "raman_active": true, "kinetic_energy": "O 94%", "motion": "stretches Y–O and Zr–O"}, {"frequency_cm-1": 546, "symmetry": "A (∥ b)", "relative_intensity": 8, "raman_active": true, "kinetic_energy": "O 98%", "motion": "stretches Y–O"}, {"frequency_cm-1": 551, "symmetry": "B (⊥ b)", "relative_intensity": 0, "raman_active": true, "kinetic_energy": "O 95%", "motion": "stretches Y–O and Zr–O"}, {"frequency_cm-1": 561, "symmetry": "A (∥ b)", "relative_intensity": 0, "raman_active": true, "kinetic_energy": "O 96%", "motion": "stretches Zr–O and Y–O"}, {"frequency_cm-1": 563, "symmetry": "A (∥ b)", "relative_intensity": 2, "raman_active": true, "kinetic_energy": "O 99%", "motion": "stretches Y–O and Zr–O"}, {"frequency_cm-1": 564, "symmetry": "B (⊥ b)", "relative_intensity": 1, "raman_active": true, "kinetic_energy": "O 94%", "motion": "stretches Y–O"}, {"frequency_cm-1": 587, "symmetry": "A (∥ b)", "relative_intensity": 0, "raman_active": true, "kinetic_energy": "O 96%", "motion": "stretches Y–O"}, {"frequency_cm-1": 590, "symmetry": "B (⊥ b)", "relative_intensity": 3, "raman_active": true, "kinetic_energy": "O 97%", "motion": "stretches Zr–O"}, {"frequency_cm-1": 597, "symmetry": "A (∥ b)", "relative_intensity": 2, "raman_active": true, "kinetic_energy": "O 98%", "motion": "stretches Zr–O"}, {"frequency_cm-1": 611, "symmetry": "A (∥ b)", "relative_intensity": 0, "raman_active": true, "kinetic_energy": "O 96%", "motion": "stretches Y–O"}, {"frequency_cm-1": 615, "symmetry": "A (∥ b)", "relative_intensity": 0, "raman_active": true, "kinetic_energy": "O 97%", "motion": "stretches Zr–O"}, {"frequency_cm-1": 619, "symmetry": "B (⊥ b)", "relative_intensity": 2, "raman_active": true, "kinetic_energy": "O 96%", "motion": "stretches Zr–O"}, {"frequency_cm-1": 621, "symmetry": "A (∥ b)", "relative_intensity": 0, "raman_active": true, "kinetic_energy": "O 97%", "motion": "stretches Zr–O and Y–O"}, {"frequency_cm-1": 622, "symmetry": "B (⊥ b)", "relative_intensity": 4, "raman_active": true, "kinetic_energy": "O 97%", "motion": "stretches Zr–O"}]}, "ground_state": {"method": "r²SCAN", "program": "dft", "energy_above_hull_meV_per_atom": 87, "magnetic_order": "none"}, "notes_on_the_results": {"notes": ["The Born charges, as means over directions and each element's atoms, are 3.68 for Y, 4.49 for Zr and −2.72 for O. A line's dipole needn't follow from the mean Born charges, since their principal values run from 2.56 to 5.57 for Y, from 2.24 to 6.15 for Zr and from −4.40 to −1.22 for O.", "The remaining notes are on the crystal's structure and ground state.", "Learned potentials relaxed some other structures of this formula and put them higher, and DFT didn't calculate them, so one may still be lower.", "At its size, the gap in r²SCAN is typically 20 to 40% too narrow, by our tests, and can be under half the real one."]}, "run_times": {"this_property": ["r²SCAN DFPT Γ-point phonons, permittivity and Born charges with their ground state (40 atoms, 72 k-points, further k-points of its own for the field's response): 15 min on 16 vCPUs (AMD EPYC)."]}}